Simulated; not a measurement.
{"formula": "Cs2CoFeS4", "space_group": "Fddd", "property": "band gap", "method": {"name": "HSE06, without phonons or spin–orbit coupling", "program": "dft", "known_error": "In our tests on 44 magnetic insulators of 3d metals, HSE06 missed the measured gap, mostly an edge of absorption, by 0.7 eV on average, and was usually too wide."}, "notes": ["The least direct gap is taken within one spin.", "HSE06's band edges were sought on its k-mesh, at points where the ground state's bands lie at or near their edges, and where its own levels pointed to a narrower gap. So a place that symmetry doesn't fix is usually taken from those bands, and is only rough.", "HSE06 can open a false gap in a magnetic chalcogenide, pnictide or intermetallic compound of V, Cr, Fe, Co or Ni that is really a metal, or make a real gap far too wide: in one of our tests three times the measured one.", "Coordinates of k are in the reciprocal axes of the conventional cell.", "The remaining notes are on the crystal's structure and ground state.", "Without a U, r²SCAN+rVV10 can turn an insulating sulfide or selenide with moments into a metal, as r²SCAN did GaV₄S₈ in our tests, though most such metals had no gap in HSE06 either.", "r²SCAN+rVV10 can give a metal moments that are too large, or that the real one lacks, and can choose the wrong order."], "caution": "The crystal's structure or ground state is in some doubt; see the notes after the results.", "structure": {"origin_choice": 2, "cell": {"a": 5.474, "b": 13.691, "c": 24.159}, "sites": [["Cs", "16g", 0.125, 0.125, 0.4483], ["Co", "8a", 0.125, 0.125, 0.125], ["Fe", "8b", 0.125, 0.125, 0.625], ["S", "32h", 0.1273, 0.2842, 0.9252]], "relaxed_in": "r²SCAN+rVV10", "starting_structure": "a calculated one from the Alexandria database"}, "values": {"band_gap_eV": 1.36, "gap_type": "indirect", "valence_top_at": "zone-boundary point k = (0.5, 0.5, 0.5)", "conduction_bottom_at": "near k = (0.4, 0, 0)", "least_direct_gap_eV": 1.42, "least_direct_gap_at": "zone-boundary point k = (0.5, 0.5, 0.5)"}, "ground_state": {"method": "r²SCAN+rVV10", "program": "dft", "energy_above_hull_meV_per_atom": 13, "band_gap_eV": 0.0, "magnetic_order": "ferrimagnetic", "kind_of_order_is_decided_in_this_method": false}, "notes_on_the_results": {"notes": ["At their nearest, the two edges' k-points lie 0.29 Å⁻¹ apart.", "Both edges belong to the majority spin.", "The structure was relaxed as a metal's, since r²SCAN+rVV10 leaves it no gap.", "The remaining notes are on the crystal's structure and ground state.", "The magnetic order is undecided, since the lowest states are too close to rank with confidence."]}, "run_times": {"this_property": ["HSE06 single point with band energies (16 atoms, 40 k-points, bands at 2 k-points, spin-polarised): 2.8 min on 32 vCPUs (Intel Xeon)."]}}